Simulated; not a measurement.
{"formula": "Ca5Ga2Sn", "space_group": "I4/mcm", "property": "orbital make-up of the electronic states", "method": {"name": "r²SCAN, with Löwdin's projections of the states", "program": "our DFT code", "known_error": "In our tests on 61 crystals, our DFT code and VASP agreed within 0.05 eV on a centre and 1 point on a share nine times in ten, but another choice of orbitals often changes a share by 10 to 60% of itself, and typically moves a centre by 0.1 eV, or by 0.3 for an early metal's d and 0.7 for a metal's p."}, "notes": ["Our DFT code projects the states on free atoms' orbitals, made orthogonal by Löwdin's method, and our own script averages over energy, so counts and shares are approximate.", "A shell's centre is the mean energy of the middle 80% of its filled states, over all its element's atoms, and its marks are the means around their 10% and 90% points. Its count includes its share of the bonds, so a formally empty shell has one too.", "Energies are from the Fermi level, and states are counted down to −17 eV. A shell may have gaps between its marks, so its centre is a mean and needn't be a level. Weight in a distant band can pull a mark far out, and the centre too.", "Densities of states are of both spins, and are converged to about 5%, except beside narrow peaks and in dips. Those at the Fermi level are averaged over about 0.1 eV, so beside a steep edge they take in its tail.", "The rest of the states lies in shells that aren't named, such as most elements' outer s, or in no orbital, as between the atoms. Most metals' empty p shells aren't projected on, so their neighbours' counts and shares take in part of that weight.", "The empty d shell of Ca is projected on for the shares, and not for the counts.", "The d shell of Ca is wide enough to take in part of the neighbours' states, so its weight at the Fermi level can be too high.", "These states are calculated without spin–orbit coupling, which would split Sn 5p."], "caution": "The crystal's structure or ground state is in some doubt; see the notes after the results.", "structure": {"cell": {"a": 8.059, "c": 14.741}, "sites": [["Ca", "4c", 0, 0, 0], ["Ca", "16l", 0.1804, 0.6804, 0.1373], ["Ga", "8h", 0.3904, 0.8904, 0], ["Sn", "4a", 0, 0, 0.25]], "relaxed_in": "r²SCAN", "starting_structure": "a calculated one from the Alexandria database"}, "values": {"filled_shells": {"Ga 4s": {"electrons_per_atom": 1.5, "centre_eV": -5.9, "lower_mark_eV": -7.4, "upper_mark_eV": -3.1}, "Ga 4p": {"electrons_per_atom": 3.3, "centre_eV": -1.3, "lower_mark_eV": -3.8, "upper_mark_eV": -0.2}, "Sn 5s": {"electrons_per_atom": 1.7, "centre_eV": -6.99, "lower_mark_eV": -7.3, "upper_mark_eV": -5.4}, "Sn 5p": {"electrons_per_atom": 4.3, "centre_eV": -1.54, "lower_mark_eV": -2.6, "upper_mark_eV": -0.7}}, "states_at_the_fermi_level_per_eV_per_atom": 0.53, "mean_states_per_eV_per_atom_in_ranges_from_the_fermi_level": {"−1.5 to 0 eV": 0.67, "−0.3 to 0 eV": 0.62, "0 to 0.3 eV": 0.48, "0 to 1.5 eV": 0.54}, "shares_at_the_fermi_level_percent": {"Ca 3d": 47, "Ga 4p": 38, "Sn 5p": 6, "the rest": 9}, "states_at_the_fermi_level_per_eV_per_atom_of_its_element": {"Ca 3d": 0.39, "Ga 4s": 0.007, "Ga 4p": 0.8, "Sn 5s": 0.008, "Sn 5p": 0.24}}, "ground_state": {"method": "r²SCAN", "program": "our DFT code", "energy_above_hull_meV_per_atom": 1, "magnetic_order": "antiferromagnetic", "kind_of_order_is_decided_in_this_method": false}, "notes_on_the_results": {"notes": ["Within 1.5 eV of the Fermi level the density of states, per eV and atom and averaged over about 0.1 eV, is highest (1.18) at the upper end of that range. Within 1.5 eV of the Fermi level it is lowest (0.24) at +1.05 eV.", "The remaining notes are on the crystal's structure and ground state.", "The magnetic order is undecided, since the lowest states are too close to rank with confidence. Only some starts reach its moments, and DFT often gives such a metal moments that the real one lacks, so this one's may not be real."]}, "run_times": {"this_property": ["Our DFT code, r²SCAN single point with density of states, 2 runs (32 atoms, 75 k-points, 320-point k-mesh for the density of states, spin-polarised): 1.9 to 2.4 min each on 16 vCPUs (AMD EPYC).", "Of these, the runs added for the analysis of the shells (methods run: r²SCAN) used 30 vCPU-minutes.", "Of these, the runs added for the analysis of the Fermi level (methods run: r²SCAN) used 38 vCPU-minutes.", "A calculation may also rest on runs that weren't added for it."]}}